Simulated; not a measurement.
{"formula": "TlHgCl3", "space_group": "Pnma", "property": "relaxed structure and ground state", "method": {"name": "vdW-DF3-opt2", "program": "VASP 6.6.1", "in_general": "The crystal is relaxed with density functional theory in VASP, a plane-wave PAW code, using vdW-DF3-opt2, a nonlocal van der Waals functional, with spin. DFT starts from a learned potential's guess (PET-MAD or PET-OMat) where that lies near the starting structure, and from the starting structure too where the guess goes far. A few collinear magnetic orders are tried wherever a moment survives, and the relaxation keeps the starting symmetry unless such an order lowers it. All this is at 0 K, for perfectly ordered crystals, without zero-point energy, spin–orbit coupling or a Hubbard U. VASP gives the energies, forces and stresses, and our own optimiser moves the atoms and the cell, with the stress corrected for the finite cutoff.", "caveats": ["Spin–orbit coupling, which is left out, may narrow this gap. In our tests on 202 insulators with thallium, pooled over methods from PBE and r²SCAN to hybrids and G₀W₀, it took 0.15 eV off the gap in the median, and up to 1.0."]}, "structure": {"cell": {"a": 8.992, "b": 4.296, "c": 14.08}, "sites": [["Tl", "4c", 0.058, 0.25, 0.1695], ["Hg", "4c", 0.3275, 0.25, 0.9494], ["Cl", "4c", 0.221, 0.25, 0.7899], ["Cl", "4c", 0.3449, 0.25, 0.5135], ["Cl", "4c", 0.4579, 0.25, 0.1045]], "relaxed_in": "vdW-DF3-opt2", "starting_structure": "a calculated one from the Materials Project", "before_relaxation": {"space_group": "Pnma", "cell": {"a": 9.248, "b": 4.37, "c": 14.073}, "sites": [["Tl", "4c", 0.048, 0.25, 0.1662], ["Hg", "4c", 0.3273, 0.25, 0.9534], ["Cl", "4c", 0.2277, 0.25, 0.7953], ["Cl", "4c", 0.3445, 0.25, 0.5162], ["Cl", "4c", 0.4571, 0.25, 0.1034]]}}, "values": {"volume_Å3_per_atom": 27.2, "density_g_per_cm3": 6.24, "formation_energy_eV_per_atom": -0.931, "band_gap_eV": 2.34, "least_direct_gap_eV": 2.34, "magnetic_order": "none"}, "notes_on_the_results": {"notes": ["Relaxed TlHgCl₃: space group Pnma, 20 atoms in the primitive cell, 27.20 Å³ per atom, 6.24 g/cm³", "Neighbours: Tl has 9 Cl at 3.19 to 3.71 Å. Hg has 6 Cl (2 at 2.44 to 2.48 and 4 at 2.80 to 2.99 Å, the nearest two 175° apart). Cl1 has 1 Hg at 2.44 Å and 4 Tl (2 at 3.35 and 2 at 3.38 Å). Cl2 has 2 Hg at 2.80 Å (100° apart) and 3 Tl (2 at 3.19 and 1 at 3.21 Å). Cl3 has 3 Hg (1 at 2.48 and 2 at 2.99 Å) and 2 Tl at 3.31 and 3.71 Å. The shortest Tl–Hg distance is 3.93 Å.", "Formation energy: −0.931 eV per atom, from hcp Tl (space group P6_3/mmc), bcc Hg (space group Im-3m; vdW-DF3-opt2 puts this form 17 meV per atom lower than α-Hg) and Cl₂ molecules.", "Magnetism: no moments survive from a start with parallel spins.", "Band gap (vdW-DF3-opt2): 2.34 eV, direct, at the zone-boundary point k = (0, 0, 0.5). Spin–orbit coupling, which is left out, may narrow this gap. In our tests on 202 insulators with thallium, pooled over methods from PBE and r²SCAN to hybrids and G₀W₀, it took 0.15 eV off the gap in the median, and up to 1.0. Here k is in the reciprocal axes of the conventional cell."]}, "run_times": {"this_calculation": ["VASP, vdW-DF3-opt2 single point (20 atoms, 12 k-points, spin-polarised, light settings): 2.5 min on 32 vCPUs (AMD EPYC).", "The learned potential PET-OMat, finite-difference Hessian to precondition DFT's relaxation, 2 runs (20 atoms): 12 s each on 4 vCPUs (AMD EPYC).", "VASP, vdW-DF3-opt2 relaxation, 2 runs (20 atoms): 8.3 min (12 k-points, 5 steps) and 8.8 min (48 k-points, 3 steps) on 32 vCPUs (AMD EPYC).", "VASP, vdW-DF3-opt2 single point with band energies (20 atoms, 16 k-points, bands at 85 k-points): 9.8 min on 32 vCPUs (AMD EPYC).", "Together these used 16 vCPU-hours."]}}